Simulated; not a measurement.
{"formula": "CoCu", "space_group": "P-3m1", "property": "altermagnetism and spin splitting", "method": {"name": "r²SCAN", "program": "dft", "known_error": "Its classing of a given order agreed with a second analysis for all 137 antiferromagnets in our tests, so it is as sure as the calculated order and structure."}, "notes": ["These values belong to the calculated collinear order, which may well not be the real one, and another order would have others.", "The remaining notes are on the crystal's structure and ground state.", "r²SCAN puts the magnetic metals Cr, Fe and Co too low in energy beside many of their compounds, so one that has been made can seem unstable, most of all where that element is among its competing phases.", "r²SCAN can give a metal moments that are too large, or that the real one lacks, and can choose the wrong order."], "caution": "The crystal's structure or ground state is in some doubt; see the notes after the results.", "values": {"is_altermagnet": false, "largest_spin_moment_within_a_sphere_μB": 1.94}, "structure": {"cell": {"a": 2.493, "c": 12.374}, "sites": [["Co", "1a", 0, 0, 0], ["Co", "2d", "1/3", "2/3", 0.1616], ["Cu", "1b", 0, 0, 0.5], ["Cu", "2d", "1/3", "2/3", 0.6688]], "relaxed_in": "r²SCAN", "starting_structure": "a calculated one from the Open Quantum Materials Database"}, "ground_state": {"method": "r²SCAN", "program": "dft", "energy_above_hull_meV_per_atom": 52, "magnetic_order": "antiferromagnetic", "kind_of_order_is_decided_in_this_method": false}, "notes_on_the_results": {"notes": ["In the calculated order, spins are parallel out to 8.26 Å, and opposed in all of the Co2–Co2 pairs at 8.50 Å and in none at 8.60 Å. An element's sites are numbered as they come in the structure. The real crystal's pattern can be another.", "It isn't an altermagnet, since a translation takes one spin's atoms to the other's, which makes the two spins' bands the same at every k-point. None of the orders that were searched is one.", "The remaining notes are on the crystal's structure and ground state.", "Another structure of this formula, one from OQMD in space group P3m1, lies 10 meV per atom below the crystal.", "The magnetic order is undecided, since the lowest states are too close to rank with confidence."]}}